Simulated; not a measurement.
{"formula": "Sc5CBi2Sb", "space_group": "P4/mmm", "property": "relaxed structure and formation energy", "method": {"name": "r²SCAN", "program": "our DFT code", "known_error": "On compounds other than oxides and halides in our tests, it missed measured formation enthalpies by 0.06 eV per atom and volumes by 1.6% on average. Its competing phases and elements may have used any of our builds. Put on one zero, their energies agreed within 0.13 meV per atom in nine of ten, but about one magnetic run in fifty ended in another state."}, "notes": ["A learned potential took the relaxation's first steps, and DFT finished it. No distortion of lower symmetry was looked for, except any that an order of spins or orbitals brings, so the crystal may be unstable against one.", "The values with spin–orbit coupling rest on a further run, with no atom moved and the spins started along c. All the others leave it out. In our tests on six compounds, our DFT code and VASP differed by 0.01 eV per atom on average in the coupling's effect on the formation energy.", "The hull is built from a list of measured and predicted phases of these elements, in the same method. Most of those were relaxed by a learned potential and then loosely by DFT, which in a few left the potential's cell as it was.", "In our tests the cohesive energies of 22 transition metals missed by 0.4 eV per atom on average, and a compound carries its elements' errors in proportion.", "Without spin–orbit coupling, which lowers free atoms of Tl, Pb, Bi and Po, the cohesive energy is too high.", "The states at the Fermi level are averaged over about 0.1 eV.", "A label such as Sc1 counts that element's sites, in the structure's order.", "Our list of phases has no other structure of this formula, so none was compared."], "caution": "Some of these results are doubtful; see the notes after them.", "structure": {"cell": {"a": 4.42, "c": 10.502}, "sites": [["Sc", "1a", 0, 0, 0], ["Sc", "2e", 0, 0.5, 0.5], ["Sc", "2h", 0.5, 0.5, 0.2776], ["C", "1d", 0.5, 0.5, 0.5], ["Bi", "2g", 0, 0, 0.2875], ["Sb", "1c", 0.5, 0.5, 0]], "relaxed_in": "r²SCAN", "before_relaxation": {"source": "a calculated one from the Alexandria database", "space_group": "P4/mmm", "cell": {"a": 4.438, "c": 10.537}, "sites": [["Sc", "1a", 0, 0, 0], ["Sc", "2e", 0, 0.5, 0.5], ["Sc", "2h", 0.5, 0.5, 0.278], ["C", "1d", 0.5, 0.5, 0.5], ["Bi", "2g", 0, 0, 0.2867], ["Sb", "1c", 0.5, 0.5, 0]]}}, "values": {"formation_energy_eV_per_atom": -0.871, "energy_above_hull_meV_per_atom": 26, "cohesive_energy_eV_per_atom": 4.74, "band_gap_eV": 0.0, "states_at_fermi_level_per_eV_per_atom": 0.66, "unenhanced_sommerfeld_coefficient_mJ_per_K2_per_mol_of_atoms": 1.56, "density_g_per_cm3": 6.28, "volume_Å3_per_atom": 22.8, "magnetic_order": "ferromagnetic", "kind_of_order_is_decided_in_this_method": false, "net_moment_μB_per_formula_unit": 1.28, "formation_energy_with_spin_orbit_eV_per_atom": -0.852, "band_gap_with_spin_orbit_eV": 0.0, "states_at_fermi_level_with_spin_orbit_per_eV_per_atom": 0.67, "dimensions_of_bonding": 3, "is_polar": false, "nearest_neighbours_Å": {"Sc–C": 2.21, "Sc–Sb": 2.91, "Sc–Bi": 3.02}, "neighbours": {"Sc1": "2 Bi at 3.02 Å and 4 Sb at 3.13 Å", "Sc2": "2 C at 2.21 Å (180° apart), 8 Sc (4 at 3.13 and 4 at 3.22 Å) and 4 Bi at 3.14 Å", "Sc3": "1 C at 2.34 Å, 1 Sb at 2.91 Å, 4 Bi at 3.13 Å and 4 Sc at 3.22 Å", "C": "6 Sc (4 at 2.21 and 2 at 2.34 Å) [CSc₆ octahedron]", "Bi": "9 Sc (1 at 3.02, 4 at 3.13 and 4 at 3.14 Å)", "Sb": "6 Sc (2 at 2.91 and 4 at 3.13 Å) [octahedron]"}, "lowest_mixture_of_other_formulas": [{"formula": "Sc4CBi2", "space_group": "I4/mmm", "share_of_atoms": 0.389, "formation_energy_eV_per_atom": -0.828, "structure_is_from": "OQMD"}, {"formula": "Sc4CSb2", "space_group": "I4/mmm", "share_of_atoms": 0.389, "formation_energy_eV_per_atom": -0.993, "structure_is_from": "OQMD"}, {"formula": "ScBi", "space_group": "P6_3/mmc", "share_of_atoms": 0.222, "formation_energy_eV_per_atom": -0.85, "structure_is_from": "our own calculations"}], "energy_above_that_mixture_meV_per_atom": 26}, "notes_on_the_results": {"notes": ["The formation energy is relative to hcp Sc (ferromagnetic in r²SCAN, unlike the real metal; the moments lower that metal by about 40 meV per Sc atom), graphite, rhombohedral Bi and rhombohedral Sb.", "The magnetic order is undecided, since the lowest states are too close to rank with confidence. DFT often gives a metal weak moments that the real one lacks, so this one's may not be real."]}, "run_times": {"relaxation_and_ground_state": ["The learned potential PET-MAD, first guess at the structure, which DFT may not use (9 atoms): 11 s on 4 vCPUs (AMD EPYC).", "Our DFT code, r²SCAN single point, 9 runs (9 atoms): from 10 s (192 k-points, light settings) to 42 s (432 k-points, spin-polarised) on 4 vCPUs (AMD EPYC), summing to 3.1 min.", "Our DFT code, r²SCAN single point, 10 runs (18 atoms, spin-polarised, light settings): from 12 s (98 k-points) to 68 s (96 k-points) on 16 vCPUs, summing to 4.9 min.", "Our DFT code, r²SCAN relaxation (9 atoms, 196 k-points, spin-polarised, 5 steps): 17 s on 16 vCPUs (AMD EPYC).", "Our DFT code, r²SCAN single point with band energies (9 atoms, 432 k-points, bands at 121 k-points, spin-polarised): 25 s on 16 vCPUs (Intel Xeon).", "Our DFT code, r²SCAN single point with density of states (9 atoms, 147 k-points, 1,176-point k-mesh for the density of states, spin-polarised): 11 s on 16 vCPUs (AMD EPYC).", "Our DFT code, r²SCAN+SOC single point with density of states (9 atoms, 147 k-points, 1,176-point k-mesh for the density of states): 44 s on 16 vCPUs (AMD EPYC).", "Together these used 2.0 vCPU-hours."]}}